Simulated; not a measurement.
{"film": "amorphous In–Ga oxide (In:Ga = 1:2)", "defect": "one added H", "method": "Plane-wave PAW DFT in VASP 6.6.1, with the potentials In_d, Ga_d_GW, Zn, O and H, at 450 eV, in a periodic amorphous cell of about 72 metal atoms, made self-consistent at the one k-point (¼, ¼, ¼). Each run begins with a rough one in PBEsol, which in a charged cell gives a BRMIX warning, as it starts from neutral atoms. Every run is a single point at a structure that r²SCAN relaxed in our DFT code, in a cell that a learned potential had quenched. A defect's structure is a minimum from a search about one site. It needn't be the lowest there, nor its charge the stable one. The cell has one defect for about 100 O, and a uniform background cancels any charge. Its O are matched to the perfect film's by the least movement, which also names any vacant site, and a distance from the defect is from the nearest of that site and its H. r²SCAN and LAK are meta-GGAs, and HSE06 is a screened hybrid. A quadrupole coupling, as NMR sees it, is C_Q = eQV_zz/h, where V_zz is the largest principal value in size of the electric field gradient at the nucleus, with the atoms at rest and no spin. η is that tensor's asymmetry, from 0 to 1, and near 1 the sign of C_Q means little. Q is 2.85783 for ²H, −25.58 for ¹⁷O, 772 for ¹¹⁵In, 107 for ⁷¹Ga and 122 for ⁶⁷Zn, in mb (Pyykkö, Mol. Phys. 116, 1328, 2018), the last good to 8%. The cores are frozen, so their polarisation is left out. The atoms described are any H, any hydroxyl's O, the nearest metal to any H on metal and, where electrons are trapped, the nearby metal or pair of metals whose spheres gain most s electrons in r²SCAN. Beside an H, those must also match the metals that hold the electrons in our DFT code. If that leaves no O or no metal, the most changed one is added, which is that within 4 Å whose 1s level the defect moves most, up or down. In, Ga and Zn count as bonded to O within 2.65, 2.35 and 2.5 Å, and to H within 2.45, 2.2 and 2.25, and H to O within 1.3.", "film's_making": "The film is modelled by 8 cubic, periodic and stoichiometric cells of 180 atoms, with no surface and no hydrogen of their own. A learned potential cooled each from a melt, at 10 K/ps from 1,900 to 700 K, at no pressure. r²SCAN relaxed the cells to zero pressure, though a cube keeps a shear stress of about 1 GPa, and aged them: it put a vacancy (neutral, and +2) or a proton at each O, or a hydride beside each metal atom, relaxed, undid that and relaxed again, and kept any form that was over 0.04 eV lower with no O–O or metal–metal bond. A wider search can still find lower ones. A sputtered or ALD film isn't made so, and its structure may differ.", "known_errors": "Against PySCF's r²SCAN with all electrons in 11 small molecules, the gradients at In, Ga and Zn were on average 10 to 12% too small with the usual potentials, and 2 to 4% with semicore ones, which free the next s and p shells. With either they were about 4% too small at O, and 3% too large at H. In four cells of amorphous InGaZnO₄, semicore potentials raised In's by 10%, Ga's by 9% and Zn's by 4%. No value here is corrected for that. In five defects' cells with the usual potentials, a cutoff of 600 eV or four k-points moved an element's in r²SCAN by under 1% on average. No larger cell was tried, and no second code has repeated a film.", "lab_check": "Against seven measured couplings of Zn, Ga and O in crystalline oxides and hydroxides, r²SCAN's median miss was 20%, which misses our bar of 15%, LAK's 20% and HSE06's 18%. r²SCAN's were 20 to 26% too small at three Ga, 43% at the one Zn, and up to 17% too large at three O. With semicore potentials, which we tried afterwards, its median miss was 18%. We found none at In or H, or in a film.", "series": "Quadrupole couplings: added H atoms in amorphous In–Ga oxide (In:Ga = 1:2)", "cell": {"name": "cell 3, site 88", "atoms_with_no_defect": "In24 Ga48 O108", "side_Å": 12.97, "film's_density_g/cm³": 5.82}, "charge": "−1", "hydrogen_is": "H on metal", "atoms_within_4_Å_of_the_defect_or_described_below,_by_their_numbers_in_this_cell,_xyz_in_Å": "H 180: 0.00 0.00 0.00; Ga 44: 0.45 -0.87 -1.41; In 16: 0.57 -0.05 1.85; O 141: 1.76 -1.74 -0.29; O 152: -0.08 0.79 -2.43; O 160: -0.34 1.89 1.97; O 116: -2.40 1.17 -0.69; O 165: -0.78 -2.23 -1.65; Ga 46: -1.83 2.33 0.67; O 88: -0.42 3.05 -0.55; O 112: -1.26 -0.80 2.78; O 121: -1.21 -2.92 0.85; O 114: 1.28 -1.99 2.26; Ga 50: -2.35 -2.25 -0.46; In 0: 1.45 2.42 -1.73; O 73: 2.13 2.56 0.20; Ga 41: -1.83 1.54 -2.41; O 117: 1.61 -1.03 -2.87; O 113: 2.66 0.75 2.26; O 136: -3.24 -1.23 0.96; In 18: 0.70 -3.56 0.32; Ga 33: 3.00 -2.13 1.33; In 21: 3.43 -1.03 -1.70", "about_this_form": ["A wider search in r²SCAN has since found a lower form at this site and charge.", "This form came from a search for H on metal, which usually isn't the lowest at this charge: in r²SCAN a hydroxyl beside a metal–metal bond is often lower."], "nuclei": [{"nucleus": "²H of atom 180", "is": "an H on metal", "neighbours_(and_how_many_O_each_metal_has)": "Ga at 1.72 Å (4 O), In at 1.93 Å (5 O); nearest O at 2.49 and 2.56 Å", "C_Q_MHz": {"r²SCAN": 0.063, "LAK": 0.065, "HSE06": 0.065}, "η": {"r²SCAN": 0.22, "LAK": 0.22, "HSE06": 0.21}}, {"nucleus": "¹⁷O of atom 165", "is": "the most changed O within 4 Å", "neighbours_(and_how_many_O_each_metal_has)": "Ga at 1.85 Å (4 O), Ga at 1.88 Å (4 O), Ga at 1.97 Å (5 O)", "from_the_defect_Å": 2.89, "in_the_perfect_film": "Ga at 1.82 Å (4 O), Ga at 1.91 Å (4 O), Ga at 2.02 Å (5 O)", "moved_from_there_Å": 0.15, "in_the_perfect_film_in_r²SCAN": {"C_Q_MHz": 4.86, "η": 0.47}, "C_Q_MHz": {"r²SCAN": 5.62, "LAK": 5.34, "HSE06": 5.77}, "η": {"r²SCAN": 0.61, "LAK": 0.63, "HSE06": 0.59}}, {"nucleus": "⁷¹Ga of atom 44", "is": "the nearest metal to an H on metal", "neighbours": "O at 1.85, 1.87, 1.93 and 2.02 Å; H at 1.72 Å; nearest metal Ga at 2.89 Å", "from_the_defect_Å": 1.72, "in_the_perfect_film": "O at 1.82, 1.82, 1.83 and 1.91 Å; nearest metal Ga at 3.01 Å", "moved_from_there_Å": 0.32, "in_the_perfect_film_in_r²SCAN": {"C_Q_MHz": 17.5, "η": 0.93}, "C_Q_MHz": {"r²SCAN": -11.4, "LAK": -11.6, "HSE06": -11.7}, "η": {"r²SCAN": 0.11, "LAK": 0.1, "HSE06": 0.09}}], "other_atoms_within_4_Å": {"columns": "the atom (and its neighbours), its distance from the defect in Å, C_Q in MHz in the perfect film in r²SCAN, the same here in r²SCAN, LAK and HSE06, and η here in r²SCAN", "rows": ["In 16 (5 O and 1 H, was 6 O) 1.93 -262 -229 -226 -241 0.15", "O 141 (In2Ga2, was In2Ga) 2.49 4.35 4.64 4.38 4.78 0.24", "O 152 (InGa3) 2.56 2.62 1.28 1.22 1.31 0.87", "O 160 (In3Ga, was In2Ga) 2.75 6.01 5.05 4.84 5.18 0.95", "O 116 (InGa2) 2.76 4.47 4.95 4.67 5.14 0.72", "Ga 46 (5 O) 3.04 13.5 15.5 15.6 15.9 0.53", "O 88 (In3Ga) 3.12 -2.29 -2.97 -2.94 -2.97 0.16", "O 112 (InGa2) 3.16 5.44 5.89 5.55 6.08 0.36", "O 121 (InGa2) 3.27 4.32 5.01 4.65 5.24 0.36", "O 114 (In2Ga2, was In2Ga) 3.27 4.34 3.05 2.87 3.17 0.64", "Ga 50 (5 O) 3.29 26.3 19.2 19.3 19.8 0.79", "In 0 (6 O) 3.31 -121 -300 -298 -315 0.29", "O 73 (In2Ga) 3.34 5.54 5.56 5.16 5.77 0.46", "Ga 41 (4 O) 3.39 22.1 18.1 18.1 18.7 0.38", "O 117 (InGa2) 3.45 4.44 4.01 3.84 4.17 0.42", "O 113 (InGa2) 3.57 4.08 4.99 4.67 5.22 0.40", "O 136 (InGa2) 3.60 3.77 4.48 4.25 4.63 0.60", "In 18 (6 O, was 5 O) 3.64 -130 126 125 131 0.97", "Ga 33 (5 O, was 4 O) 3.91 -18.4 -21.6 -21.8 -22.3 0.74", "In 21 (6 O) 3.96 272 -184 -182 -196 0.66"]}, "run_times": ["r²SCAN ground state, with core levels and field gradients, in VASP, 2 runs (180 to 181 atoms): 460 to 1,068 s each on 16 vCPUs (Intel Xeon).", "LAK ground state, with core levels and field gradients, in VASP (181 atoms): 896 s on 16 vCPUs (AMD EPYC).", "HSE06 ground state, with core levels and field gradients, in VASP (181 atoms): 3,459 s on 16 vCPUs (AMD EPYC)."]}